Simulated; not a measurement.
{"formula": "CuCdPu2O8", "space_group": "Cmmm", "property": "effective masses", "method": {"name": "r²SCAN without spin–orbit coupling or phonons, as the bare bands' conductivity masses, averaged over each edge's carriers at 300 K", "program": "The DFT code and BoltzTraP2 26.3.1"}, "notes": ["A carrier's mass is the harmonic mean over directions.", "The distance to the next band is the least at one k-point, among the states within 0.1 eV of the edge.", "The masses are averaged over magnetic domains.", "A density-of-states mass is that of one band with both spins which would hold as many carriers.", "The moments are held in their order, which a real crystal may have lost at 300 K. Another order, even of nearly the same energy, can halve or double a heavy mass.", "In reality an actinide's 5f bands are much changed by spin–orbit coupling and by correlation, which are left out, so the figures for any edge that is made of them are only a rough guide.", "Coordinates of k are in the reciprocal axes of the conventional cell.", "The remaining notes are on the crystal's structure and ground state.", "A partly filled 5f shell has several states in r²SCAN, and a calculation can end in one that is up to 0.1 eV per atom above the lowest, with another gap and another ranking of the magnetic orders.", "r²SCAN puts the filled 5f levels of plutonium too high and the empty ones too low, so the real gap may be much wider than r²SCAN's, as it was by 1.5 to 2 eV in our tests of three dioxides.", "r²SCAN can choose the wrong magnetic order, or give one to a crystal that really has none."], "caution": "Some of these results are doubtful; see the notes after them.", "values": {"electron_mass_mₑ": 2.3, "electron_masses_by_direction_mₑ": {"along a": 1.7, "along b": 2.1, "along c": 4.3}, "electron_density_of_states_mass_mₑ": 1.7, "effective_density_of_conduction_states_at_300_K_per_cm3": 5.6e+19, "conduction_bottom_at": "zone-boundary point k = (1, 0, 0)", "distance_to_the_next_conduction_band_of_its_spin_eV": 0.51, "distance_to_the_conduction_bottom_of_the_other_spin_eV": 1.18, "hole_mass_mₑ": 5.7, "hole_masses_by_direction_mₑ": {"along c": 2.3, "along a": 16, "along b": 33}, "hole_density_of_states_mass_mₑ": 8.0, "effective_density_of_valence_states_at_300_K_per_cm3": 5.6e+20, "valence_top_at": "near k = (0.58, 0.42, 0.37)", "distance_to_the_next_valence_band_of_its_spin_eV": 0.16, "distance_to_the_valence_top_of_the_other_spin_eV": 0.49}, "structure": {"cell": {"a": 6.65, "b": 6.637, "c": 7.027}, "sites": [["Cu", "2a", 0, 0, 0], ["Cd", "2d", 0, 0, 0.5], ["Pu", "4l", 0, 0.5, 0.2447], ["O", "4i", 0, 0.2939, 0], ["O", "4j", 0, 0.3153, 0.5], ["O", "8o", 0.2169, 0, 0.2365]], "relaxed_in": "r²SCAN", "starting_structure": "a calculated one from the Alexandria database"}, "ground_state": {"method": "r²SCAN", "program": "dft", "energy_above_hull_meV_per_atom": 78, "magnetic_order": "ferrimagnetic", "kind_of_order_is_decided_in_this_method": false}, "notes_on_the_results": {"notes": ["HSE06 puts the conduction bottom at zone-boundary point k = (1, 0, 0.5), so the electrons' masses may differ from these.", "The gap of these bands, 0.24 eV, is well under HSE06's, 2.21, so their edges may be other states than the real ones, or have other shapes.", "The real crystal may be a metal, without these band edges.", "The remaining notes are on the crystal's structure and ground state.", "The ground state's moments on plutonium are the spins alone, without the orbital moments that spin–orbit coupling brings. The real moments on plutonium, and their order, may be quite different, or they may vanish.", "The magnetic order is undecided, since the lowest states are too close to rank with confidence.", "The gap depends on the order: in r²SCAN and on the same k-points, another state, with opposed spins and no net moment, has a gap that is 0.32 eV wider.", "A distortion to a lower symmetry strains the crystal by up to 0.6% and shifts atoms by up to 0.08 Å, which is averaged out in the structure that is given."], "on_the_method": {"known_error": "We have no test on magnets or on bands as narrow as its holes', whose masses depend strongly on the functional, and whose real carriers often hop as small polarons."}}, "run_times": {"this_property": ["r²SCAN single point with band energies, 6 runs (12 atoms, 240 k-points, spin-polarised): from 25 s (bands at 267 k-points) to 83 s (bands at 108 k-points) on 16 vCPUs, summing to 5.2 min.", "BoltzTraP2, band interpolation and Boltzmann transport (12 atoms, 6 bands, 640 irreducible k-points): 8 s on 4 vCPUs (Intel Xeon).", "Together these used 83 vCPU-minutes."]}}